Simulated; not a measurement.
{"formula": "Rh4CuZn3", "space_group": "I4/mmm", "property": "Bader charges", "method": {"name": "r²SCAN, with Bader's analysis of the density", "program": "our DFT code", "known_error": "In our tests on over 100 crystals, our DFT code's and VASP's mean charges of an element differed by 0.01 e in the median, and by about 0.3 e at most, in perchlorates, where our DFT code's match a calculation with all the electrons."}, "notes": ["A Bader charge is not an oxidation state: in a salt it's usually smaller, and in an alloy it also counts how the atoms share the space.", "Our own script averages the atoms' charges, and gives any maximum of the density on a bond between two like atoms of a non-metal or metalloid to those atoms.", "Electrons between the atoms, as in an electride, count as an atom's unless the density has a maximum there."], "values": {"mean_charges_e": {"Rh": -0.41, "Cu": 0.22, "Zn": 0.47}, "mean_basin_volumes_Å3": {"Rh": 15.9, "Cu": 10.6, "Zn": 10.4}}, "structure": {"cell": {"a": 4.203, "c": 11.929}, "sites": [["Rh", "8g", 0, 0.5, 0.1243], ["Cu", "2a", 0, 0, 0], ["Zn", "2b", 0, 0, 0.5], ["Zn", "4e", 0, 0, 0.2491]], "relaxed_in": "r²SCAN", "starting_structure": "a calculated one from the Alexandria database"}, "ground_state": {"method": "r²SCAN", "program": "our DFT code", "energy_above_hull_meV_per_atom": 47, "magnetic_order": "none"}, "run_times": {"this_property": ["Our DFT code, r²SCAN single point with Bader charges (8 atoms, 864 k-points): 30 s on 4 vCPUs (AMD EPYC)."]}}